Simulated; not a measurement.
{"formula": "PtRh5Se8", "space_group": "F-43m", "property": "optical response and colour of a metal", "method": {"name": "r²SCAN", "program": "dft", "known_error": "In our tests on 21 metals, its reflectance near 633 nm missed the measured one by 4 percentage points in the median, but by 19 to 28 in copper, TiN and AuAl₂, and in an earlier test by 38 in VN."}, "notes": ["The spectrum is that of independent particles, without local fields or spin–orbit coupling. The free electrons' damping isn't calculated, but taken as 0.1 eV. The transitions between bands are smeared by 0.1 eV, and their lifetimes, which would smooth peaks and dips, are left out.", "A reflectance is a flat surface's at normal incidence, and the colour is that of its mirror reflection in daylight. They and ε are means over polarisations. The film is free-standing and has that mean ε, and the sunlight is AM1.5G. The sphere is far smaller than the wavelength, and a value for a range is a mean over photon energy.", "The lowest plasmon is taken as the first energy at which ε₁ rises through zero with an ε₂ under 2, or under 5 if that zero is sharp. The strongest peak of energy loss can lie far higher."], "values": {"unscreened_plasma_energy_of_free_electrons_eV": 2.39, "lowest_plasmon_eV": 5.37, "interband_onset_eV": null, "reflectance_percent": {"450 nm": 45, "550 nm": 48, "633 nm": 48, "650 nm": 47}, "permittivity_at_633_nm": {"ε1": 6.1, "ε2": 18}, "interband_ε2": {"0.5 eV": 54, "0.75 eV": 20, "1 eV": 11, "1.25 eV": 13, "1.5 eV": 16, "2 eV": 18, "3 eV": 12, "5 eV": 4.6}, "colour_CIELAB": {"L*": 75, "a*": -2, "b*": 3, "C*": 3}, "sunlight_absorbed_by_an_opaque_piece_percent": 50, "daylight_through_a_10_nm_film_percent": 26, "absorption_of_a_small_sphere_in_water_um2_per_um3": {"400 to 700 nm": 16, "700 to 1350 nm": 7.2}, "mean_interband_ε2_from_800_to_2500_nm": 19}, "structure": {"cell": {"a": 10.339}, "sites": [["Pt", "4a", 0, 0, 0], ["Rh", "4c", 0.25, 0.25, 0.25], ["Rh", "16e", 0.6252, 0.6252, 0.6252], ["Se", "16e", 0.3835, 0.3835, 0.3835], ["Se", "16e", 0.8646, 0.8646, 0.8646]], "relaxed_in": "r²SCAN", "starting_structure": "a calculated one from the Alexandria database"}, "ground_state": {"method": "r²SCAN", "program": "dft", "energy_above_hull_meV_per_atom": 47, "magnetic_order": "none"}, "notes_on_the_results": {"notes": ["The mean ε₁ first rises through zero at 1.05 eV, but with an ε₂ of 11 that is too damped to count as a plasmon. The lowest zero that is sharp, or has little loss, is the plasmon at 5.37 eV.", "Up to 8 eV, the mean ε₂ of the transitions between bands has local peaks of 18 at 2.0 eV and 6.3 at 6.0 eV. It is already over 1 at 0.3 eV, the lowest energy that is looked at, so no onset is given. A clear window, in which it stays under 1 just above the plasmon, is looked for only where the plasmon lies under 5 eV.", "Between 0.5 and 5 eV, a small sphere of it in water absorbs with its most prominent peak at 1.02 eV, where its cross-section for each volume is 9.4 μm² per μm³ and ε is −1.8 + 11i. By 5 eV that cross-section has risen further, to 109. The sphere's plasmon needs ε₁ near −3.5 and a small ε₂."]}, "run_times": {"this_property": ["r²SCAN single point with independent-particle optics (14 atoms, 6×6×6 k-mesh, 226 bands, k·p interpolation between the k-points): 66 s on 4 vCPUs (AMD EPYC)."]}}